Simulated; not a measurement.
{"formula": "Cs3CdCl5", "space_group": "I4/mcm", "property": "infrared spectrum", "method": {"name": "r²SCAN+rVV10, from the harmonic vibrations at Γ and the Born charges, with the response to a field in r²SCAN", "program": "dft", "known_error": "In our tests of r²SCAN on 200 measured infrared and Raman lines of 41 crystals, half of the frequencies were within 1.6% and nine in ten within 7%, soft ones worst, but no intensity was compared with a measurement."}, "notes": ["By symmetry, the optical modes are 3A1g + 2B1g + 4B2g + 6Eg, seen in Raman spectra alone; 5A2u + 8Eu, seen in infrared spectra alone; and 2A1u + 3A2g + 3B1u + B2u, seen in neither.", "Only a few kinds of bond are examined in naming a mode's motion, so it may also stretch others.", "The lines are at their harmonic, transverse frequencies. Stability away from Γ wasn't calculated. Intensities are areas, averaged over directions and for a mole of the formula as it's written. A relative one has the largest as 100, and is null where symmetry forbids the line. Brackets give the direction of the field that is absorbed. Only the main shares of the kinetic energy are given.", "The remaining notes are on the crystal's structure and ground state.", "The gap of a halide in r²SCAN+rVV10 is typically 25 to 35% too narrow, by our tests."], "caution": "Some of these results are doubtful; see the notes after them.", "values": {"infrared_active_lines": 13, "strongest_line_cm-1": 266, "its_intensity_km_per_mol": 202, "total_intensity_km_per_mol": 804, "highest_polar_longitudinal_frequency_cm-1": 288, "lines": [{"frequency_cm-1": 25, "symmetry": "Eg", "relative_intensity": null, "raman_active": true, "kinetic_energy": "Cs 40%, Cd 39%, Cl 21%"}, {"frequency_cm-1": 35, "symmetry": "A2g", "relative_intensity": null, "raman_active": false, "kinetic_energy": "Cs 100%"}, {"frequency_cm-1": 36, "symmetry": "A2u (∥ c)", "relative_intensity": 10, "raman_active": false, "kinetic_energy": "Cs 78%, Cl 16%"}, {"frequency_cm-1": 42, "symmetry": "Eu (⊥ c)", "relative_intensity": 0, "raman_active": false, "kinetic_energy": "Cs 59%, Cl 32%"}, {"frequency_cm-1": 46, "symmetry": "Eg", "relative_intensity": null, "raman_active": true, "kinetic_energy": "Cs 97%"}, {"frequency_cm-1": 49, "symmetry": "B2g", "relative_intensity": null, "raman_active": true, "kinetic_energy": "Cd 41%, Cs 37%, Cl 23%", "motion": "shifts CdCl₄ groups"}, {"frequency_cm-1": 49, "symmetry": "Eu (⊥ c)", "relative_intensity": 3, "raman_active": false, "kinetic_energy": "Cs 97%"}, {"frequency_cm-1": 52, "symmetry": "A1u", "relative_intensity": null, "raman_active": false, "kinetic_energy": "Cl 100%"}, {"frequency_cm-1": 54, "symmetry": "B1u", "relative_intensity": null, "raman_active": false, "kinetic_energy": "Cs 87%"}, {"frequency_cm-1": 54, "symmetry": "B1g", "relative_intensity": null, "raman_active": true, "kinetic_energy": "Cs 96%"}, {"frequency_cm-1": 61, "symmetry": "A2u (∥ c)", "relative_intensity": 18, "raman_active": false, "kinetic_energy": "Cl 81%"}, {"frequency_cm-1": 64, "symmetry": "A2g", "relative_intensity": null, "raman_active": false, "kinetic_energy": "Cl 87%", "motion": "turns CdCl₄ groups"}, {"frequency_cm-1": 65, "symmetry": "Eu (⊥ c)", "relative_intensity": 4, "raman_active": false, "kinetic_energy": "Cl 63%, Cd 21%, Cs 15%"}, {"frequency_cm-1": 65, "symmetry": "B2u", "relative_intensity": null, "raman_active": false, "kinetic_energy": "Cl 100%", "motion": "turns CdCl₄ groups"}, {"frequency_cm-1": 72, "symmetry": "A1g", "relative_intensity": null, "raman_active": true, "kinetic_energy": "Cs 99%"}, {"frequency_cm-1": 74, "symmetry": "A2g", "relative_intensity": null, "raman_active": false, "kinetic_energy": "Cs 88%"}, {"frequency_cm-1": 75, "symmetry": "Eg", "relative_intensity": null, "raman_active": true, "kinetic_energy": "Cl 40%, Cs 34%, Cd 26%"}, {"frequency_cm-1": 79, "symmetry": "Eu (⊥ c)", "relative_intensity": 18, "raman_active": false, "kinetic_energy": "Cs 51%, Cl 33%, Cd 16%"}, {"frequency_cm-1": 79, "symmetry": "Eg", "relative_intensity": null, "raman_active": true, "kinetic_energy": "Cl 72%, Cs 26%"}, {"frequency_cm-1": 84, "symmetry": "B1g", "relative_intensity": null, "raman_active": true, "kinetic_energy": "Cl 96%", "motion": "bends CdCl₄ groups"}, {"frequency_cm-1": 88, "symmetry": "A2u (∥ c)", "relative_intensity": 28, "raman_active": false, "kinetic_energy": "Cs 51%, Cl 32%, Cd 17%"}, {"frequency_cm-1": 91, "symmetry": "Eu (⊥ c)", "relative_intensity": 88, "raman_active": false, "kinetic_energy": "Cl 80%, Cd 15%", "motion": "bends CdCl₄ groups"}, {"frequency_cm-1": 92, "symmetry": "B1u", "relative_intensity": null, "raman_active": false, "kinetic_energy": "Cl 87%", "motion": "bends CdCl₄ groups"}, {"frequency_cm-1": 95, "symmetry": "A2u (∥ c)", "relative_intensity": 19, "raman_active": false, "kinetic_energy": "Cl 68%, Cd 27%", "motion": "bends CdCl₄ groups"}, {"frequency_cm-1": 96, "symmetry": "B2g", "relative_intensity": null, "raman_active": true, "kinetic_energy": "Cs 62%, Cd 29%"}, {"frequency_cm-1": 104, "symmetry": "A1u", "relative_intensity": null, "raman_active": false, "kinetic_energy": "Cl 100%", "motion": "bends CdCl₄ groups"}, {"frequency_cm-1": 107, "symmetry": "Eg", "relative_intensity": null, "raman_active": true, "kinetic_energy": "Cl 86%", "motion": "bends CdCl₄ groups"}, {"frequency_cm-1": 115, "symmetry": "B2g", "relative_intensity": null, "raman_active": true, "kinetic_energy": "Cl 91%", "motion": "bends CdCl₄ groups"}, {"frequency_cm-1": 117, "symmetry": "A1g", "relative_intensity": null, "raman_active": true, "kinetic_energy": "Cl 99%", "motion": "bends CdCl₄ groups"}, {"frequency_cm-1": 126, "symmetry": "Eu (⊥ c)", "relative_intensity": 44, "raman_active": false, "kinetic_energy": "Cl 87%"}, {"frequency_cm-1": 132, "symmetry": "Eu (⊥ c)", "relative_intensity": 7, "raman_active": false, "kinetic_energy": "Cl 96%"}, {"frequency_cm-1": 264, "symmetry": "Eg", "relative_intensity": null, "raman_active": true, "kinetic_energy": "Cl 79%, Cd 21%", "motion": "stretches Cd–Cl antisymmetrically"}, {"frequency_cm-1": 266, "symmetry": "Eu (⊥ c)", "relative_intensity": 100, "raman_active": false, "kinetic_energy": "Cl 81%, Cd 19%", "motion": "stretches Cd–Cl antisymmetrically"}, {"frequency_cm-1": 273, "symmetry": "A2u (∥ c)", "relative_intensity": 61, "raman_active": false, "kinetic_energy": "Cl 77%, Cd 23%", "motion": "stretches Cd–Cl antisymmetrically"}, {"frequency_cm-1": 273, "symmetry": "B2g", "relative_intensity": null, "raman_active": true, "kinetic_energy": "Cl 78%, Cd 22%", "motion": "stretches Cd–Cl antisymmetrically"}, {"frequency_cm-1": 276, "symmetry": "A1g", "relative_intensity": null, "raman_active": true, "kinetic_energy": "Cl 100%", "motion": "stretches Cd–Cl symmetrically"}, {"frequency_cm-1": 277, "symmetry": "B1u", "relative_intensity": null, "raman_active": false, "kinetic_energy": "Cl 100%", "motion": "stretches Cd–Cl symmetrically"}]}, "structure": {"cell": {"a": 9.035, "c": 15.183}, "sites": [["Cs", "4a", 0, 0, 0.25], ["Cs", "8h", 0.156, 0.656, 0], ["Cd", "4b", 0, 0.5, 0.25], ["Cl", "4c", 0, 0, 0], ["Cl", "16l", 0.1532, 0.6532, 0.3479]], "relaxed_in": "r²SCAN+rVV10", "starting_structure": "a calculated one from the Materials Cloud three-dimensional crystals database, as copied in the data set Massive Atomic Diversity"}, "ground_state": {"method": "r²SCAN+rVV10", "program": "dft", "energy_above_hull_meV_per_atom": 28, "magnetic_order": "none"}, "notes_on_the_results": {"notes": ["The second strongest line, at 91 cm⁻¹, is 88% as strong as the strongest, so a small error could make them change places.", "The Born charges, as means over directions and each element's atoms, are 1.29 for Cs, 1.96 for Cd and −1.17 for Cl. A line's dipole needn't follow from the mean Born charges, since their principal values run from −1.56 to −0.91 for Cl."]}, "run_times": {"this_property": ["r²SCAN+rVV10 finite-difference Γ-point phonons with their ground state (18 atoms, 16 k-points): 62 s on 16 vCPUs (AMD EPYC).", "r²SCAN DFPT permittivity and Born charges with their ground state (18 atoms, 16 k-points, further k-points of its own for the field's response): 16 s on 16 vCPUs (AMD EPYC).", "Together these used 21 vCPU-minutes."]}}